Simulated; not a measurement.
{"formula": "EuPt2", "space_group": "Fd-3m", "property": "Mössbauer parameters", "of": {"nucleus": "151Eu"}, "method": {"name": "r²SCAN", "program": "dft", "known_error": "In our tests its isomer shifts missed 26 measured ones by 1.3 mm/s on average, of a range of 14."}, "notes": ["The parameters are for atoms at rest. Velocities are for the γ ray of 21.54 keV.", "The isomer shift is against EuF₃, from the density at the nucleus by a straight line that is fitted to the measured shifts of 26 sites. It spreads the shifts of Eu(II) about half as widely again as they are measured. For Eu(III) it has held only in oxides and a fluoride. Beside Cl and Br, r²SCAN left that ion partly divalent, and its shift 4 mm/s too low.", "In a metal, Eu that is really trivalent or of intermediate valence can come out too nearly divalent, with a shift that is several mm/s too low.", "The values leave out spin–orbit coupling.", "The remaining notes are on the crystal's structure and ground state.", "r²SCAN puts Eu's filled 4f levels too high, which narrows the gap of a compound of divalent Eu or closes it, and its volume can be 5% too small.", "r²SCAN can choose the wrong magnetic order in a metal."], "caution": "The crystal's structure or ground state is in some doubt; see the notes after the results.", "values": {"sites": {"Eu": {"isomer_shift_mm_per_s": -6.4, "quadrupole_coupling_mm_per_s": 0}}}, "structure": {"origin_choice": 2, "cell": {"a": 7.744}, "sites": [["Eu", "8a", 0.125, 0.125, 0.125], ["Pt", "16d", 0.5, 0.5, 0.5]], "relaxed_in": "r²SCAN", "starting_structure": "a measured one from the Crystallography Open Database"}, "ground_state": {"method": "r²SCAN", "program": "dft", "energy_above_hull_meV_per_atom": 0, "magnetic_order": "ferromagnetic"}, "notes_on_the_results": {"notes": ["No hyperfine field is given, since in our tests at Eu and Gd its contact part was 3 to 8 times the whole measured field.", "The remaining notes are on the crystal's structure and ground state.", "Spin–orbit coupling takes the ground state's density of states at the Fermi level from 1.00 to 1.24 per eV per atom. So large a change may come from a sharp peak, and is then unreliable."]}, "run_times": {"this_property": ["r²SCAN single point with electric field gradients (6 atoms, 15×15×15 k-mesh, spin-polarised): 27 s on 16 vCPUs (AMD EPYC).", "r²SCAN single point with electric field gradients (6 atoms, 12×12×12 k-mesh, spin-polarised): 47 s on 4 vCPUs (AMD EPYC).", "Together these used 10 vCPU-minutes."]}}